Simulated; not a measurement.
{"formula": "Y2IrZn", "space_group": "Fm-3m", "property": "optical response and colour of a metal", "method": {"name": "r²SCAN", "program": "dft", "known_error": "In our tests on 21 metals, its reflectance near 633 nm missed the measured one by 4 percentage points in the median, but by 19 to 28 in copper, TiN and AuAl₂, and in an earlier test by 38 in VN."}, "notes": ["The spectrum is that of independent particles, without local fields or spin–orbit coupling. The free electrons' damping isn't calculated, but taken as 0.1 eV. The transitions between bands are smeared by 0.1 eV, and their lifetimes, which would smooth peaks and dips, are left out.", "A reflectance is a flat surface's at normal incidence, and the colour is that of its mirror reflection in daylight. They and ε are means over polarisations. The film is free-standing and has that mean ε, and the sunlight is AM1.5G. The sphere is far smaller than the wavelength, and a value for a range is a mean over photon energy. The dip is the lowest clear local minimum from 390 to 750 nm, and its place is only rough.", "The lowest plasmon is taken as the first energy at which ε₁ rises through zero with an ε₂ under 2, or under 5 if that zero is sharp. The strongest peak of energy loss can lie far higher. Over 8 eV ε₁ often grazes zero, so the plasmon can be many eV wide, and another zero could have counted. Its energy hasn't been tested against measurement."], "values": {"unscreened_plasma_energy_of_free_electrons_eV": 5.06, "lowest_plasmon_eV": 12.96, "interband_onset_eV": null, "reflectance_percent": {"450 nm": 38, "550 nm": 31, "633 nm": 32, "650 nm": 37}, "permittivity_at_633_nm": {"ε1": 0.07, "ε2": 5.5}, "dip_in_reflectance": {"wavelength_nm": 610, "reflectance_percent": 29}, "interband_ε2": {"0.5 eV": 44, "0.75 eV": 52, "1 eV": 33, "1.25 eV": 18, "1.5 eV": 8.1, "2 eV": 5.4, "3 eV": 12, "5 eV": 14}, "colour_CIELAB": {"L*": 63, "a*": 5, "b*": -8, "C*": 9}, "sunlight_absorbed_by_an_opaque_piece_percent": 43, "daylight_through_a_10_nm_film_percent": 51, "absorption_of_a_small_sphere_in_water_um2_per_um3": {"400 to 700 nm": 19, "700 to 1350 nm": 8.3}, "mean_interband_ε2_from_800_to_2500_nm": 33}, "structure": {"cell": {"a": 6.944}, "sites": [["Y", "8c", 0.25, 0.25, 0.25], ["Ir", "4a", 0, 0, 0], ["Zn", "4b", 0.5, 0.5, 0.5]], "relaxed_in": "r²SCAN", "starting_structure": "a calculated one from the Materials Project"}, "ground_state": {"method": "r²SCAN", "program": "dft", "energy_above_hull_meV_per_atom": 40, "magnetic_order": "none"}, "notes_on_the_results": {"notes": ["The mean ε₁ first rises through zero at 1.96 eV, but with an ε₂ of 5.5 that is too damped to count as a plasmon. The lowest zero that is sharp, or has little loss, is the plasmon at 12.96 eV.", "Up to 8 eV, the mean ε₂ of the transitions between bands has local peaks of 68 at 0.6 eV, 15 at 4.9 eV and 6.0 at 7.1 eV. It is already over 1 at 0.3 eV, the lowest energy that is looked at, so no onset is given. A clear window, in which it stays under 1 just above the plasmon, is looked for only where the plasmon lies under 5 eV.", "Between 0.5 and 5 eV, a small sphere of it in water absorbs with its most prominent peak at 1.82 eV, where its cross-section for each volume is 37 μm² per μm³ and ε is −3.2 + 5.3i. The sphere's plasmon needs ε₁ near −3.5 and a small ε₂.", "The remaining notes are on the crystal's structure and ground state.", "Another structure of this formula, one from Alexandria in space group P2_1/m, lies 31 meV per atom below the crystal."]}, "run_times": {"this_property": ["r²SCAN single point with independent-particle optics (4 atoms, 9×9×9 k-mesh, 66 bands, k·p interpolation between the k-points): 18 s on 4 vCPUs (AMD EPYC)."]}}